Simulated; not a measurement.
{"formula": "BaRh2Ga", "space_group": "R-3m", "property": "electric field gradients and quadrupole couplings", "method": {"name": "r²SCAN", "program": "dft", "known_error": "In our tests on 74 crystals, 83 quadrupole couplings of various elements lay typically 10% from the measured ones, and within 25% four times in five, though small ones can be far off."}, "notes": ["The gradients are for atoms at rest. Vzz is the tensor's principal value of largest size. A coupling is the size of eQVzz/h, for the isotope's tabulated quadrupole moment Q (Stone, IAEA, INDC(NDS)-0833, 2021)."], "caution": "Some of these results are doubtful; see the notes after them.", "values": {"sites": {"Ba": {"Vzz_1e21_V_per_m2": -16.8, "asymmetry": 0.0, "isotope": "137Ba", "quadrupole_coupling_size_MHz": 95.9, "highest_NQR_line_MHz": 47.9}, "Rh": {"Vzz_1e21_V_per_m2": 1.28, "asymmetry": 0.0}, "Ga": {"Vzz_1e21_V_per_m2": 15.1, "asymmetry": 0.0, "Vzz_axis": "along c", "isotope": "69Ga", "quadrupole_coupling_size_MHz": 62.4, "highest_NQR_line_MHz": 31.2}}}, "structure": {"cell": {"a": 4.437, "c": 16.732}, "sites": [["Ba", "3a", 0, 0, 0], ["Rh", "6c", 0, 0, 0.1791], ["Ga", "3b", 0, 0, 0.5]], "relaxed_in": "r²SCAN", "starting_structure": "a calculated one from the Alexandria database"}, "ground_state": {"method": "r²SCAN", "program": "dft", "energy_above_hull_meV_per_atom": 48, "magnetic_order": "none"}, "notes_on_the_results": {"notes": ["By Löwdin's projections, Ga's p orbital along the axis of Vzz holds 0.60 electrons, and the two across it 0.81 each on average. These counts move charge from anions to cations, so they compare only between sites with like neighbours, and to about 0.03 electron. In our tests such counts followed large changes of a gradient, but not always those of about 10%.", "At Ba and Rh, a coarser mesh of k-points may change the gradient by up to a quarter, or by 0.04 × 10²¹ V/m² where it is small."]}, "run_times": {"this_property": ["r²SCAN single point with electric field gradients, 2 runs (4 atoms): 14 s (5,324 k-points) and 17 s (12,800 k-points) on 16 vCPUs (AMD EPYC).", "r²SCAN single point (4 atoms, 2,560 k-points): 27 s on 4 vCPUs (AMD EPYC).", "Together these used 10 vCPU-minutes."]}}